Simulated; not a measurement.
{"formula": "BiPoCl", "space_group": "P3m1", "property": "orbital make-up of the electronic states", "method": {"name": "r²SCAN+rVV10, with Löwdin's projections of the states", "program": "our DFT code", "known_error": "In our tests on 61 crystals, our DFT code and VASP agreed within 0.05 eV on a centre and 1 point on a share nine times in ten, but another choice of orbitals often changes a share by 10 to 60% of itself, and typically moves a centre by 0.1 eV, or by 0.3 for an early metal's d and 0.7 for a metal's p."}, "notes": ["Our DFT code projects the states on free atoms' orbitals, made orthogonal by Löwdin's method, and our own script averages over energy, so counts and shares are approximate.", "A shell's centre is the mean energy of the middle 80% of its filled states, over all its element's atoms, and its marks are the means around their 10% and 90% points. Its count includes its share of the bonds, so a formally empty shell has one too.", "Energies are from the valence-band top, and states are counted down to −17 eV. A shell may have gaps between its marks, so its centre is a mean and needn't be a level. Weight in a distant band can pull a mark far out, and the centre too.", "The shares of the highest filled and the lowest empty state are means over any states that are degenerate with them. Those within 0.3 eV can differ, since a flatter band nearby can outweigh that state.", "The rest of the states lies in shells that aren't named, such as most elements' outer s, or in no orbital, as between the atoms.", "These states are calculated without spin–orbit coupling, which would split Bi 6p and Po 6p, and could mix or swap the make-up of the band edges.", "The remaining notes are on the crystal's structure and ground state.", "Nearly all the compounds of Po from which the hull is built are copies of like elements' compounds, so a missing competing phase is likelier than usual.", "Without spin–orbit coupling, the gap in r²SCAN+rVV10 of a compound of Pb, Bi or Po can be far wider than the real one, as it is in PbTe and Bi₂Te₃.", "With spin–orbit coupling a gap in r²SCAN+rVV10 is usually too narrow, so it needn't be nearer the real one than the gap without."], "structure": {"cell": {"a": 4.312, "c": 6.252}, "sites": [["Bi", "1a", 0, 0, 0], ["Po", "1b", "1/3", "2/3", 0.2906], ["Cl", "1c", "2/3", "1/3", 0.7259]], "relaxed_in": "r²SCAN+rVV10", "starting_structure": "a guess, made by putting other elements into another crystal's structure, with its cell estimated from like compounds, by learned potentials and a fit to DFT's volumes"}, "values": {"filled_shells": {"Bi 6s": {"electrons_per_atom": 2.0, "centre_eV": -10.17, "lower_mark_eV": -12.6, "upper_mark_eV": -4.8}, "Bi 6p": {"electrons_per_atom": 2.5, "centre_eV": null, "lower_mark_eV": null, "upper_mark_eV": -0.8}, "Po 6p": {"electrons_per_atom": 4.1, "centre_eV": -1.77, "lower_mark_eV": -4.8, "upper_mark_eV": -0.6}, "Cl 3p": {"electrons_per_atom": 5.5, "centre_eV": -2.92, "lower_mark_eV": -4.1, "upper_mark_eV": -1.1}}, "shares_within_0.3_eV_of_the_valence_band_top_percent": {"Po 6p": 56, "Bi 6p": 20, "Cl 3p": 13, "Bi 6s": 8, "the rest": 3}, "shares_within_0.3_eV_of_the_conduction_band_bottom_percent": {"Bi 6p": 64, "Po 6p": 18, "Bi 6s": 2, "Cl 3p": 2, "the rest": 14}, "shares_of_the_highest_filled_state_percent": {"Po 6p": 61, "Cl 3p": 16, "Bi 6s": 11, "Bi 6p": 10, "the rest": 2}, "shares_of_the_lowest_empty_state_percent": {"Bi 6p": 71, "Po 6p": 11, "Bi 6s": 1, "the rest": 17}}, "ground_state": {"method": "r²SCAN+rVV10", "program": "our DFT code", "energy_above_hull_meV_per_atom": 0, "magnetic_order": "none"}, "notes_on_the_results": {"notes": ["Part of Bi 6p lies far down, among the s bands, which pull its lower mark down to −8.7 eV, and can pull its centre too, which comes out at −2.84 eV, so neither is given as a value."]}, "run_times": {"this_property": ["Our DFT code, r²SCAN+rVV10 single point with density of states (3 atoms, 196 k-points, 2,025-point k-mesh for the density of states): 32 s on 4 vCPUs (Intel Xeon)."]}}